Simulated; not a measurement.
{"formula": "PdAg2Au3", "space_group": "P2_1/m", "property": "Bader charges", "method": {"name": "r²SCAN, with Bader's analysis of the density", "program": "our DFT code", "known_error": "In our tests on over 100 crystals, our DFT code's and VASP's mean charges of an element differed by 0.01 e in the median, and by about 0.3 e at most, in perchlorates, where our DFT code's match a calculation with all the electrons."}, "notes": ["A Bader charge is not an oxidation state: in a salt it's usually smaller, and in an alloy it also counts how the atoms share the space.", "Our own script averages the atoms' charges, and gives any maximum of the density on a bond between two like atoms of a non-metal or metalloid to those atoms.", "Electrons between the atoms, as in an electride, count as an atom's unless the density has a maximum there.", "The values leave out spin–orbit coupling."], "values": {"mean_charges_e": {"Pd": -0.02, "Ag": 0.24, "Au": -0.15}, "mean_basin_volumes_Å3": {"Pd": 16.1, "Ag": 15.3, "Au": 18.3}}, "structure": {"cell": {"a": 5.792, "b": 4.05, "c": 8.663, "beta": 90.49}, "sites": [["Pd", "2e", 0.1235, 0.25, 0.2494], ["Ag", "2e", 0.1235, 0.25, 0.5825], ["Ag", "2e", 0.6271, 0.25, 0.9161], ["Au", "2e", 0.1219, 0.25, 0.9153], ["Au", "2e", 0.6247, 0.25, 0.2496], ["Au", "2e", 0.6293, 0.25, 0.586]], "relaxed_in": "r²SCAN", "starting_structure": "a calculated one from the Alexandria database"}, "ground_state": {"method": "r²SCAN", "program": "our DFT code", "energy_above_hull_meV_per_atom": 1, "magnetic_order": "none"}, "run_times": {"this_property": ["Our DFT code, r²SCAN single point with Bader charges (12 atoms, 420 k-points): 26 s on 16 vCPUs (AMD EPYC)."]}}